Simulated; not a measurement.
{"reaction": "ZrCl4(NH3) → ZrCl4 + NH3", "what": "Loss of NH3 from amminetetrachlorozirconium as a neutral molecule, in the gas", "ligands": {"NH3": "ammine"}, "about": "Each species is calculated as one uncharged molecule in vacuum, in its lowest form found, whatever its form in a real solid, liquid or vapour. Molecules are chosen to fill series, and some have never been made.", "series": ["Loss of NH3 from MCl4(NH3) as a neutral molecule, in the gas", "Loss of L from ZrCl4L as a neutral molecule, in the gas", "Loss of NH3 from Zr(NH3)Z4 as a neutral molecule, in the gas"], "method": {"program": "The DFT code, in Gaussian basis sets, with all electrons and scalar relativity (X2C).", "structures": "Shapes, conformers and spins were searched with the learned potential OrbMol-v2. The lowest few of each spin were then relaxed in PBE0-D3(BJ), which also gave the harmonic vibrations. That used x2c-TZVPPall on C and H, and the energies' basis on other atoms.", "energies": "Single points on those structures, each with a search for lower electronic states, in x2c-TZVPPall (quadruple zeta from K on) with added diffuse functions, and with no counterpoise correction. Open shells are unrestricted, and so is a singlet where that lowers it. Each species has the spin that is lowest in ωB97M-V, which is the main method. ωB97M(2) is a double hybrid.", "CCSD(T)": "On restricted Hartree–Fock orbitals, in x2c-TZVPPall, plus MP2's change on going to x2c-QZVPPall with added diffuse functions. Hf to Hg instead have cc-pwCVTZ-PP and cc-pwCVQZ-PP, with core potentials. The valence is correlated, with any shells just under it, and the rest is frozen. It isn't extrapolated to a complete basis.", "thermal_terms": "An ideal gas at 1 bar, of rigid rotors with PBE0-D3(BJ)'s unscaled harmonic vibrations. The entropy of modes under about 100 cm⁻¹ is damped by Grimme's formula. Only one conformer counts, so entropies and free energies of floppy molecules are rough. All the methods share these terms, and the spin–orbit shift.", "charges_and_bond_orders": "Intrinsic charges and spin populations come from the DFT code's own form of intrinsic atomic orbitals, and bond orders are Wiberg–Mayer indices in similar orbitals.", "spin_orbit_coupling": "Its shift is that of self-consistent two-component PBE0, in a triple-zeta basis with spin–orbit core potentials on heavy atoms. A light degenerate radical has its first-order lowering instead, and a free F, Cl or Br atom has its hydride's shift plus that lowering (an atom's from the DFT code's built-in PBE atom)."}, "check_against_measurements": "This reaction counts as unchecked, as the check had too few cases like it. On 25 measured binding enthalpies of neutral ligands (mostly CO on transition metals, and amines and ethers on group 13), ωB97M-V is off by a mean of 13 kJ/mol (12%), and misses the marks that were set beforehand.", "check_of_the_search": "Of 139 random reactions that were searched again, with 2.5 times the effort and other random starts, 0 of 263 species and 2 of 32 saddles came out over 4 kJ/mol lower. The largest fall in a barrier was 41 kJ/mol (13%). The reaction enthalpies moved by a mean of 0.1 kJ/mol (0.04%). That leaves out 1 whose repeat hadn't ended.", "products_less_reactants": {"enthalpy_at_298_K_kJ_per_mol": {"ωB97M-V": 93.8, "PBE0-D3(BJ)": 90.8, "r²SCAN-D4": 89.6, "ωB97M(2)": 93.5, "CCSD(T)": 92.4}, "agreement": "The 5 values agree on its sign. They span 4 kJ/mol, or 4% of ωB97M-V's.", "its_parts_kJ_per_mol": {"ωB97M-V electronic energy": 102.7, "spin–orbit shift": 0.0, "PBE0-D3(BJ) zero-point energy": -11.4, "heating to 298 K": 2.5}, "PBE0-D3(BJ)_entropy_at_298_K_J_per_mol_K": 132, "ωB97M-V_Gibbs_energy_at_1_bar_kJ_per_mol": {"298 K": 54, "500 K": 27, "700 K": 1}, "D3(BJ)_dispersion's_part_of_PBE0's_value_kJ_per_mol": 11.0}, "the_broken_bond_in_PBE0-D3(BJ)": {"ligand": "NH3", "distances_Å": {"Zr–N": 2.417}, "bond_order": 0.33, "relaxed_force_constant_N_per_m": 86, "ligand's_intrinsic_charge_e": 0.18, "ligand's_Bader_charge_e": 0.08, "electronic_energy_to_part_the_unrelaxed_fragments_kJ_per_mol": 124, "their_relaxation_afterwards_kJ_per_mol": {"the rest": -24, "the ligand": 0}}, "ceilings_on_the_rate": {"method": "A rough ceiling, as no path was searched: the equilibrium constant, times the rate at which the two products would rejoin if every collision of hard spheres 5 Å across did so, and at most kT/h. A barrier to rejoining, a change of spin or the need to line up makes the real rate lower, perhaps by powers of ten. It's the forward rate alone, in the high-pressure limit, so a small molecule at a reactor's pressure can be far slower, and a surface far faster. The rates aren't checked against measurements, and an error of 10 kJ/mol changes one 8-fold at 300 °C. The methods share their entropies, whose error can be tenfold too, and isn't in the spread.", "200 °C": {"log10_of_the_rate_per_s": {"ωB97M-V": 6.6, "PBE0-D3(BJ)": 6.9, "r²SCAN-D4": 7.1, "ωB97M(2)": 6.6, "CCSD(T)": 6.7}, "spread_across_methods_in_powers_of_ten": 0.5, "in_ωB97M-V": {"set_by": "the products' parting", "ΔH_kJ_per_mol": 92, "log10_of_the_prefactor_of_exp(−ΔH/RT)_per_s": 16.8}}, "300 °C": {"log10_of_the_rate_per_s": {"ωB97M-V": 8.4, "PBE0-D3(BJ)": 8.6, "r²SCAN-D4": 8.7, "ωB97M(2)": 8.4, "CCSD(T)": 8.5}, "spread_across_methods_in_powers_of_ten": 0.4, "in_ωB97M-V": {"set_by": "the products' parting", "ΔH_kJ_per_mol": 91, "log10_of_the_prefactor_of_exp(−ΔH/RT)_per_s": 16.6}}, "400 °C": {"log10_of_the_rate_per_s": {"ωB97M-V": 9.6, "PBE0-D3(BJ)": 9.8, "r²SCAN-D4": 9.9, "ωB97M(2)": 9.6, "CCSD(T)": 9.7}, "spread_across_methods_in_powers_of_ten": 0.3, "in_ωB97M-V": {"set_by": "the products' parting", "ΔH_kJ_per_mol": 90, "log10_of_the_prefactor_of_exp(−ΔH/RT)_per_s": 16.5}}}, "species": [{"species": "ZrCl4(NH3)", "name": "amminetetrachlorozirconium", "formula": "H3Cl4NZr", "spin": "singlet", "starts_relaxed": {"by the learned potential": 32, "by DFT, until clearly higher": 2}, "in_PBE0-D3(BJ)": {"bonds_to_the_centre": [{"ligand": "Cl", "count": 1, "distances_Å": {"Zr–Cl": 2.344}, "bond_order": 1.01, "relaxed_force_constant_N_per_m": 225, "ligand's_intrinsic_charge_e": -0.34}, {"ligand": "Cl", "count": 3, "distances_Å": {"Zr–Cl": 2.354}, "bond_order": 0.97, "relaxed_force_constant_N_per_m": 202, "ligand's_intrinsic_charge_e": -0.37}, {"ligand": "NH3", "count": 1, "distances_Å": {"Zr–N": 2.417}, "bond_order": 0.33, "relaxed_force_constant_N_per_m": 86, "ligand's_intrinsic_charge_e": 0.18}], "angles_degrees": {"Cl–Zr–Cl": [99, 117], "Cl–Zr–N": [81, 180]}, "centre's_charge_e": {"intrinsic": 1.28, "Bader": 2.42}, "dipole_moment_D": 5.34, "highest_filled_level_eV": -8.91, "orbital_gap_eV": 6.63, "zero_point_energy_kJ_per_mol": 114.9, "entropy_at_298_K_J_per_mol_K": 423, "strongest_harmonic_infrared_bands_[cm⁻¹,km/mol]": [[395, 376], [596, 75], [1227, 188], [1645, 50], [3617, 58]], "atoms_Å": "Zr 0.000 0.000 0.000; Cl -0.341 2.307 0.234; Cl -1.693 -0.479 -1.564; Cl -0.362 -0.666 2.229; Cl 2.222 0.021 -0.779; N 0.353 -2.379 -0.242; H -0.476 -2.901 0.022; H 1.116 -2.697 0.344; H 0.577 -2.621 -1.200"}}, {"species": "ZrCl4", "name": "zirconium tetrachloride", "formula": "Cl4Zr", "spin": "singlet", "starts_relaxed": {"by the learned potential": 16, "by DFT, until clearly higher": 3}, "in_PBE0-D3(BJ)": {"bonds_to_the_centre": [{"ligand": "Cl", "count": 4, "distances_Å": {"Zr–Cl": 2.316}, "bond_order": 1.06, "relaxed_force_constant_N_per_m": 249, "ligand's_intrinsic_charge_e": -0.32}], "angles_degrees": {"Cl–Zr–Cl": [109, 110]}, "centre's_charge_e": {"intrinsic": 1.26, "Bader": 2.37}, "dipole_moment_D": 0.0, "highest_filled_level_eV": -9.71, "orbital_gap_eV": 7.02, "zero_point_energy_kJ_per_mol": 13.0, "entropy_at_298_K_J_per_mol_K": 363, "strongest_harmonic_infrared_bands_[cm⁻¹,km/mol]": [[105, 8], [427, 352]], "atoms_Å": "Zr 0.000 0.000 0.000; Cl 0.553 -2.246 0.125; Cl 0.096 0.698 -2.206; Cl 1.498 1.234 1.263; Cl -2.144 0.314 0.816"}}, {"species": "NH3", "name": "ammonia", "formula": "H3N", "smiles": "N", "spin": "singlet"}], "run_times": ["search over shapes, conformers and spins, with the learned potential OrbMol-v2, 3 runs (4 to 9 atoms): 11 to 36 s each on 4 vCPUs (AMD EPYC).", "PBE0-D3(BJ) relaxations and vibrations, in the DFT code, 3 runs (4 to 9 atoms): 7 to 381 s each on 4 vCPUs (AMD EPYC).", "single points in four functionals, with PBE0's charges and bond orders, in the DFT code, 3 runs (4 to 9 atoms): 15 to 110 s each on 4 vCPUs (AMD EPYC).", "PBE0 single points without and with spin–orbit coupling, in the DFT code, 3 runs (4 to 9 atoms): 3 to 14 s each on 4 vCPUs (AMD EPYC).", "CCSD(T) in a triple-zeta basis, and MP2 in a quadruple-zeta one, in the DFT code (9 atoms): 82 s on 16 vCPUs (AMD EPYC).", "CCSD(T) in a triple-zeta basis, and MP2 in a quadruple-zeta one, in the DFT code (5 atoms): 30 s on 8 vCPUs (AMD EPYC).", "CCSD(T) in a triple-zeta basis, and MP2 in a quadruple-zeta one, in the DFT code (4 atoms): 3 s on 4 vCPUs (AMD EPYC).", "PBE0-D3(BJ) single points of the two unrelaxed fragments, in the DFT code (5 atoms): 11 s on 4 vCPUs (AMD EPYC)."]}